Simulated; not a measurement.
{"title": "AsH₃(g) → AsH₂* + H*, at the two atoms of one dimer (bare Si and bare Si) on Si(001)-2×1, strained by +3.0% in its plane", "sort": "dissociative adsorption", "process": "epitaxy on Si from the vapour, or its doping, pretreatment or contamination", "equation": "AsH₃(g) → AsH₂* + H*", "surface": "Si(001)-2×1, strained by +3.0% in its plane: rows of dimers, eight to a cell. It is clean. The site is the two atoms of one dimer (Si and Si), which are bare. In the equation, * marks a group on the surface.", "molecules": ["arsine"], "series": [{"series": "dissociative adsorption, as the strain changes (reaction: AsH₃(g) → AsH₂* + H*; crystal: Si; face: (001)-2×1; cover of the other sites: none; at the two atoms of one dimer (bare Si and bare Si))", "what_changes": "the strain", "here": "strained by +3.0% in its plane"}, {"series": "dissociative adsorption, as the reaction changes (crystal: Si; face: (001)-2×1; cover of the other sites: none; strain: strained by +3.0% in its plane; at the two atoms of one dimer (bare Si and bare Si))", "what_changes": "the reaction", "here": "AsH₃(g) → AsH₂* + H*"}], "method": {"slab": "The slab has 7 atomic layers, and was built, before its strain, at the bulk's r²SCAN+rVV10 lattice constants. Its lowest two layers are held, as is the underside's ending of H. The top's reconstruction and cover were chosen, and weren't tested against others. For this record DFT relaxed all but the 64 held atoms of the slab's 144 (Si₁₁₂H₃₂), in a periodic cell of 15.84 by 15.84 Å at 90° (2.51 nm²) that is 25 Å high.", "dft": "Plane-wave PAW DFT in our DFT code, with a cutoff of 510 eV (around which the plane waves fade out), the single k-point (0.25, 0.25), Gaussian smearing of 0.02 eV and a dipole correction. Each gas is one molecule in a box, at the same cutoff. Structures were converged on r²SCAN+rVV10's own forces, to 0.03 eV/Å unless a doubt says otherwise, by our optimiser, in which a learned potential only chooses the next point. Each energy is then a single point with a search for lower electronic states, magnetic ones included. The values in HSE06-D3(BJ), rev-vdW-DF2 and RPBE are such single points on r²SCAN+rVV10's structures, and not those methods' own minima or saddles. RPBE has no dispersion term, so can put a state that dispersion binds, as it does a large adsorbed molecule, far too high.", "search": "Paths were searched with the potential PET-MAD (PET-MAD-S 1.6, learned from r²SCAN without spin), with D3(BJ) added. From 2 choices of reacting atoms it relaxed 208 poses with the bonds half made, tried to climb from 20 of them to saddles, and drove the bonds from 20 other starts, and found 32 paths, repeats included. Some of those tries were on this slab with its other bare atoms of group IV capped by H, since the potential can let them catch the fragments. A saddle from there was only a first guess on the bare slab. 3 of the lowest paths were then tried in DFT. The record gives one that runs downhill from the gas if there is one, and otherwise the lowest, preferring those without side reactions. Each saddle has a negative curvature in DFT, and was followed down on both sides. A lower path, or another reaction altogether, may exist. Any barrier between the gas and the path's start wasn't searched for in DFT.", "zero_point_terms": "They are harmonic, from the vibrations of 10 atoms at and around the reacting bonds, with all the others held. Each is for r²SCAN+rVV10's own states, and needn't suit a method whose value is between others.", "warnings": "The optimiser's points go through the program's interface for dynamics, which can warn of a trajectory's energy whenever the search jumps to an unrelated structure. A real change of electronic state at a given structure shows against its single point, and is then listed as a doubt."}, "known_errors": ["This sort of step missed our check against measurements. Against 3 measured activation energies of hydrides' and HCl's sticking on Si(001) and Ge(001), with zero-point terms added and the lowest of our mechanisms for each, r²SCAN+rVV10 was off by 0.33 eV on average (98% of their mean size), and too low in each. On the same structures the error was 0.26 eV (77%) in HSE06-D3(BJ), 0.21 eV (62%) in rev-vdW-DF2, 0.19 eV (57%) in RPBE. An apparent activation energy of sticking is only a rough measure of the saddle's energy from the gas.", "In 94 random steps of this kind, a second search with two to four times the tries found a path more than 0.1 eV lower, or one with no barrier, in 6, where barriers averaged 1.0 eV. Six slower ones hadn't ended, and neither search can find a mechanism that wasn't among its routes.", "On our structures, mostly of non-metals, VASP's single points repeated 133 of r²SCAN+rVV10's barriers to 0.008 eV on average (1% of their mean size), and 159 reaction energies to 0.012 eV (1%). A finer k-mesh moved such values by under 0.01 eV on average (under 1%), and by 0.17 eV at most.", "Energies are electronic ones, extrapolated to no smearing, with no zero-point, thermal or entropy terms and no spin–orbit coupling. They hold for this slab and coverage, and the slab's size wasn't varied for this case."], "reacting_bonds": {"site_and_mechanism": "AsH₂ goes to a surface Si atom and H to the other", "bonds_to_form": ["As145–Si11", "H146–Si12"], "bonds_to_break": ["As145–H146"]}, "outcome": "One saddle was found on the path.", "values": [{"quantity": "barrier", "definition": "The energy of the saddle less that of the path's start.", "eV": {"r²SCAN+rVV10": 0.53, "HSE06-D3(BJ)": 0.57, "rev-vdW-DF2": 0.5, "RPBE": 0.48}, "agreement": "The slab's 3 methods with dispersion span 0.07 eV, or 13% of r²SCAN+rVV10's value.", "zero_point_term_to_add_eV": {"r²SCAN+rVV10": -0.09}}, {"quantity": "saddle's energy from the gas", "definition": "The energy of the saddle less that of the reactants apart. It's negative where the saddle lies below the gas's level.", "eV": {"r²SCAN+rVV10": -0.47, "HSE06-D3(BJ)": -0.58, "rev-vdW-DF2": -0.35, "RPBE": 0.03}, "agreement": "The slab's 3 methods with dispersion agree on the sign, and span 0.23 eV, or 49% of r²SCAN+rVV10's value.", "zero_point_term_to_add_eV": {"r²SCAN+rVV10": -0.01}}, {"quantity": "reverse barrier", "definition": "The energy of the saddle less that of the path's end.", "eV": {"r²SCAN+rVV10": 2.12, "HSE06-D3(BJ)": 2.06, "rev-vdW-DF2": 2.0, "RPBE": 1.99}, "agreement": "The slab's 3 methods with dispersion span 0.12 eV, or 6% of r²SCAN+rVV10's value.", "zero_point_term_to_add_eV": {"r²SCAN+rVV10": -0.08}}, {"quantity": "adsorption energy", "definition": "The energy of the path's start less that of the reactants apart. It's negative where the gas binds. In that state Si11–As145 formed already, though none of the step's bonds has parted. Only places near the reacting sites were searched.", "eV": {"r²SCAN+rVV10": -1.0, "HSE06-D3(BJ)": -1.16, "rev-vdW-DF2": -0.85, "RPBE": -0.46}, "agreement": "The slab's 3 methods with dispersion agree on the sign, and span 0.31 eV, or 31% of r²SCAN+rVV10's value. RPBE, without dispersion, has the same sign as r²SCAN+rVV10.", "zero_point_term_to_add_eV": {"r²SCAN+rVV10": 0.08}}, {"quantity": "reaction energy", "definition": "The energy of the path's end less that of the reactants apart. It's negative where the step releases energy. The product is the minimum in which this path ends, and may not be the lowest.", "eV": {"r²SCAN+rVV10": -2.6, "HSE06-D3(BJ)": -2.65, "rev-vdW-DF2": -2.35, "RPBE": -1.97}, "agreement": "The slab's 3 methods with dispersion agree on the sign, and span 0.30 eV, or 12% of r²SCAN+rVV10's value. RPBE, without dispersion, has the same sign as r²SCAN+rVV10.", "zero_point_term_to_add_eV": {"r²SCAN+rVV10": 0.07}}], "rate_constants": {"about": "log₁₀ of rates in s⁻¹ over one saddle at one site, by harmonic transition-state theory. Each takes its method's energies, and r²SCAN+rVV10's quantum vibrations of the atoms that the zero-point terms cover, with those under 50 cm⁻¹ raised to that. The spread is that of the methods with dispersion. It isn't the whole error, since tunnelling, other paths, anharmonic motion and the other atoms' entropy are left out. None is given where a barrier is too low for the theory, or from a molecule that the method binds by under 3kT. They haven't been checked against measurements, and aren't rates of growth or etching.", "tables": [{"of": "From the gas over the saddle. It's for a free site and an ideal gas at 1 Torr, and holds while adsorbed molecules mostly desorb again. None is given where they would mostly fill the site.", "rates": [{"celsius": 400, "log10_per_second": {"r²SCAN+rVV10": null, "HSE06-D3(BJ)": null, "rev-vdW-DF2": 4.6, "RPBE": 1.8}}, {"celsius": 600, "log10_per_second": {"r²SCAN+rVV10": null, "HSE06-D3(BJ)": null, "rev-vdW-DF2": 4.1, "RPBE": 2.0}}, {"celsius": 800, "log10_per_second": {"r²SCAN+rVV10": 4.5, "HSE06-D3(BJ)": null, "rev-vdW-DF2": 3.9, "RPBE": 2.1}}, {"celsius": 1000, "log10_per_second": {"r²SCAN+rVV10": 4.3, "HSE06-D3(BJ)": null, "rev-vdW-DF2": 3.8, "RPBE": 2.3}}]}, {"of": "From the path's start over the saddle. The molecule can desorb instead, so this doesn't rank gases by how readily they react.", "rates": [{"celsius": 400, "log10_per_second": {"r²SCAN+rVV10": 9.2, "HSE06-D3(BJ)": 8.8, "rev-vdW-DF2": 9.4, "RPBE": 9.5}, "spread_in_decades": 0.6}, {"celsius": 600, "log10_per_second": {"r²SCAN+rVV10": 10.0, "HSE06-D3(BJ)": 9.7, "rev-vdW-DF2": 10.1, "RPBE": 10.2}, "spread_in_decades": 0.4}, {"celsius": 800, "log10_per_second": {"r²SCAN+rVV10": 10.5, "HSE06-D3(BJ)": 10.3, "rev-vdW-DF2": 10.6, "RPBE": 10.7}, "spread_in_decades": 0.3}, {"celsius": 1000, "log10_per_second": {"r²SCAN+rVV10": 10.9, "HSE06-D3(BJ)": 10.7, "rev-vdW-DF2": 11.0, "RPBE": 11.0}, "spread_in_decades": 0.3}]}, {"of": "Backwards from the path's end over the saddle.", "rates": [{"celsius": 400, "log10_per_second": {"r²SCAN+rVV10": -2.4, "HSE06-D3(BJ)": -1.9, "rev-vdW-DF2": -1.5, "RPBE": -1.4}, "spread_in_decades": 0.9}, {"celsius": 600, "log10_per_second": {"r²SCAN+rVV10": 1.2, "HSE06-D3(BJ)": 1.5, "rev-vdW-DF2": 1.9, "RPBE": 2.0}, "spread_in_decades": 0.7}, {"celsius": 800, "log10_per_second": {"r²SCAN+rVV10": 3.5, "HSE06-D3(BJ)": 3.7, "rev-vdW-DF2": 4.0, "RPBE": 4.1}, "spread_in_decades": 0.5}, {"celsius": 1000, "log10_per_second": {"r²SCAN+rVV10": 5.0, "HSE06-D3(BJ)": 5.2, "rev-vdW-DF2": 5.5, "RPBE": 5.5}, "spread_in_decades": 0.5}]}]}, "states": {"about": "All of these are r²SCAN+rVV10's, unless a key names another method. An atom's number is its place in the cell, and a bonded neighbour is any atom within about 1.3 times the sum of the covalent radii, which at a saddle can be a mere contact. Energies count from the surface before the step, with any arriving gas far away. An imaginary wavenumber is from DFT's curvature along a direction that the optimiser's model gave, so its size is a lower limit. Stiff vibrations are the harmonic ones above 1300 cm⁻¹, of the atoms around the reacting bonds alone. Bader's charges are left out where their basins were doubtful, and on a slab with covalent bonds between like atoms, where their signs can mislead. Löwdin's are on another scale, and are too positive by the electrons that their orbitals miss, as their mean shows. A slab's gap and edges are those of the whole thin slab at its k-points, surface states and underside included, so they aren't the material's own. Those points omit Γ, so they can overstate even the slab's gap, and serve only to compare states. Where a molecule has no bound empty level, its LUMO is a state of its box. The dipole is the whole cell's, and is positive where its positive end is on top.", "in_order": [{"state": "the surface before the step", "is": "a minimum", "bonded_neighbours_Å": {"Si11": "Si12 2.32, Si23 2.37, Si27 2.37", "Si12": "Si11 2.32, Si28 2.39, Si24 2.39"}, "loewdin_charges_e": {"Si11": 0.21, "Si12": -0.12, "mean of all atoms": 0.04}, "gap_eV": {"r²SCAN+rVV10": 0.28, "HSE06-D3(BJ)": 0.64}, "band_edges_from_the_vacuum_eV": {"r²SCAN+rVV10": {"highest_filled": -5.19, "lowest_empty": -4.91}, "HSE06-D3(BJ)": {"highest_filled": -5.35, "lowest_empty": -4.71}}, "dipole_e_Å": -0.34}, {"state": "the arriving gas", "is": "a molecule of AsH₃", "lengths_Å": {"As145–H146": 1.52}, "stiff_vibrations_per_cm": [2189, 2204, 2204], "bonded_neighbours_Å": {"As145": "H148 1.52, H147 1.52, H146 1.52", "H146": "As145 1.52"}, "loewdin_charges_e": {"As145": 0.09, "H146": 0.03, "mean of all atoms": 0.04}, "homo_lumo_gap_eV": {"r²SCAN+rVV10": 6.79, "HSE06-D3(BJ)": 6.85}}, {"state": "the path's start", "is": "a minimum", "energy_eV": -1.0, "lengths_Å": {"As145–Si11": 2.42, "H146–Si12": 4.21, "As145–H146": 1.5}, "stiff_vibrations_per_cm": [2202, 2262, 2278], "bonded_neighbours_Å": {"Si11": "Si27 2.39, Si23 2.39, Si12 2.43, As145 2.42", "Si12": "Si28 2.42, Si24 2.42, Si11 2.43", "As145": "H146 1.50, H148 1.50, H147 1.50, Si11 2.42", "H146": "As145 1.50"}, "loewdin_charges_e": {"Si11": 0.11, "Si12": -0.19, "As145": 0.45, "H146": 0.07, "mean of all atoms": 0.04}, "gap_eV": {"r²SCAN+rVV10": 0.31, "HSE06-D3(BJ)": 0.67}, "dipole_e_Å": 0.21}, {"state": "the saddle", "is": "a saddle", "energy_eV": -0.47, "lengths_Å": {"As145–Si11": 2.4, "H146–Si12": 2.17, "As145–H146": 1.63}, "angles_deg": {"H146–As145–Si11": 87, "As145–H146–Si12": 114}, "imaginary_wavenumber_per_cm": 836, "stiff_vibrations_per_cm": [1516, 2104, 2249], "bonded_neighbours_Å": {"Si11": "Si27 2.38, Si23 2.38, Si12 2.43, As145 2.40", "Si12": "Si28 2.40, Si24 2.40, Si11 2.43", "As145": "H148 1.50, H147 1.52, H146 1.63, Si11 2.40", "H146": "As145 1.63"}, "loewdin_charges_e": {"Si11": 0.09, "Si12": -0.16, "As145": 0.32, "H146": 0.06, "mean of all atoms": 0.04}, "gap_eV": {"r²SCAN+rVV10": 0.33, "HSE06-D3(BJ)": 0.68}, "dipole_e_Å": 0.12}, {"state": "the path's end", "is": "a minimum", "energy_eV": -2.6, "lengths_Å": {"As145–Si11": 2.39, "H146–Si12": 1.49, "As145–H146": 3.81}, "stiff_vibrations_per_cm": [2133, 2153, 2160], "bonded_neighbours_Å": {"Si11": "As145 2.39, Si27 2.39, Si23 2.39, Si12 2.42", "Si12": "H146 1.49, Si28 2.38, Si24 2.39, Si11 2.42", "As145": "H148 1.52, H147 1.52, Si11 2.39", "H146": "Si12 1.49"}, "loewdin_charges_e": {"Si11": 0.11, "Si12": 0.17, "As145": 0.03, "H146": -0.04, "mean of all atoms": 0.04}, "gap_eV": {"r²SCAN+rVV10": 0.34, "HSE06-D3(BJ)": 0.69}, "dipole_e_Å": -0.26}]}, "structures": {"about": "Positions in Å of the reacting groups and the atoms that hold them, with the vacuum along +z. The slab is periodic in its plane, so two bonded atoms may be printed a cell apart. The minima and saddles are r²SCAN+rVV10's.", "the path's start": "Si11 8.83 7.92 14.54; Si12 11.19 7.92 15.11; Si23 8.06 5.87 13.58; Si24 11.74 6.07 13.65; Si27 8.06 9.97 13.58; Si28 11.74 9.77 13.65; As145 7.72 7.92 16.68; H146 8.00 6.76 17.60; H147 6.22 7.89 16.62; H148 7.96 9.08 17.59", "the saddle": "Si11 8.73 7.92 14.57; Si12 11.13 7.92 14.97; Si23 8.05 5.85 13.60; Si24 11.75 6.03 13.62; Si27 8.05 9.98 13.61; Si28 11.76 9.81 13.63; As145 8.64 7.83 16.97; H146 10.24 7.56 16.92; H147 7.55 7.17 17.79; H148 8.59 9.24 17.48", "the path's end": "Si11 8.62 7.92 14.77; Si12 11.04 7.92 14.80; Si23 8.06 5.91 13.61; Si24 11.75 5.99 13.60; Si27 8.05 9.93 13.61; Si28 11.75 9.85 13.60; As145 7.84 7.79 17.03; H146 11.56 7.92 16.20; H147 6.39 7.93 16.57; H148 7.98 9.29 17.22"}, "run_times": ["relaxations with the learned potential PET-MAD and D3(BJ) (144 atoms): 67 s on 8 vCPUs (AMD EPYC).", "r²SCAN+rVV10 relaxation in our DFT code, with the learned potential PET-MAD choosing the steps, 6 runs (144 to 148 atoms): 70 to 796 s each on 16 vCPUs (AMD EPYC, Intel Xeon).", "r²SCAN+rVV10 single point in our DFT code, with a search for lower electronic states, 9 runs (144 to 148 atoms): 246 to 478 s each on 16 vCPUs (AMD EPYC, Intel Xeon).", "search for the step's paths with the learned potential PET-MAD and D3(BJ), 2 runs (148 to 162 atoms): 3,676 to 5,995 s each on 16 vCPUs (AMD EPYC).", "r²SCAN+rVV10 relaxation of a molecule in our DFT code, with the learned potential PET-MAD choosing the steps (4 atoms): 14 s on 8 vCPUs (AMD EPYC).", "r²SCAN+rVV10 single point of a molecule in our DFT code, with a search for lower electronic states (4 atoms): 15 s on 8 vCPUs (AMD EPYC).", "r²SCAN+rVV10 search for saddles and their ends in our DFT code, with the learned potential PET-MAD choosing the steps (148 atoms): 1,248 s on 16 vCPUs (AMD EPYC).", "rev-vdW-DF2 single point of a molecule in our DFT code, with a search for lower electronic states (4 atoms): 11 s on 8 vCPUs (AMD EPYC).", "RPBE single point of a molecule in our DFT code, with a search for lower electronic states (4 atoms): 7 s on 8 vCPUs (AMD EPYC).", "HSE06-D3(BJ) single point of a molecule in our DFT code, with a search for lower electronic states (4 atoms): 12 s on 8 vCPUs (AMD EPYC).", "rev-vdW-DF2 single point in our DFT code, with a search for lower electronic states (144 atoms): 84 s on 16 vCPUs (AMD EPYC).", "RPBE single point in our DFT code, with a search for lower electronic states (144 atoms): 182 s on 16 vCPUs (Intel Xeon).", "HSE06-D3(BJ) single point in our DFT code, with a search for lower electronic states (144 atoms): 20 s on one H200.", "rev-vdW-DF2 single points on 3 structures in our DFT code, with a search for lower electronic states (148 atoms): 368 s on 16 vCPUs (AMD EPYC).", "RPBE single points on 3 structures in our DFT code, with a search for lower electronic states (148 atoms): 485 s on 16 vCPUs (Intel Xeon).", "HSE06-D3(BJ) single points on 3 structures in our DFT code, with a search for lower electronic states (148 atoms): 73 s on one H200.", "r²SCAN+rVV10 force constants by finite differences in our DFT code, 4 runs (144 to 148 atoms): 534 to 1,052 s each on 16 vCPUs (AMD EPYC).", "r²SCAN+rVV10 force constants by finite differences in our DFT code (4 atoms): 38 s on 8 vCPUs (AMD EPYC)."]}